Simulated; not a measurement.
{"series": "A free film of a compound in the phase polar orthorhombic (Pca2₁) with (011) faces, 12 layers of cations thick, at its crystal's own lattice, bare", "what_changes": "the compound", "about": "These values are gathered from the members' own records, and the series may have further members that aren't given here. A pair of members is compared in the methods that have both. The methods disagree on it if two put it in opposite orders, each by more than any stated margin, and it's otherwise too close to tell if one is within that margin. Signs are counted likewise. A percentage is null where the mean size is within the margin. Agreement between methods doesn't show that they're right.", "quantities": [{"quantity": "the film's energy over the compound's usual crystal, in meV per cation", "methods_and_checks": ["Single points, in VASP unless another code is named, on r²SCAN+rVV10 structures that the learned potential PET-MAD searched, at 0 K with static nuclei. One-shot HSE06 is HSE06's energy and levels on r²SCAN+rVV10's orbitals, without self-consistency. r²SCAN+rVV10's bare surface energies, as means over Wulff shapes, against 17 measured on oxides, nearly all by calorimetry on powders: 28% off on average (our mark is 25%), and 7 are too large in size; the changes between them are 79% off (mark 50%), and 37 of 49 go the right way. This missed our marks. The measurements disagree too: monoclinic ZrO2 has 3.45 J/m² by its heat of solution (Radha et al., 2009), and 1.93 by that of adsorbing water (Drazin and Castro, 2015). r²SCAN+rVV10's shifts of the outer atoms, against 18 from diffraction on TiO2, Al2O3, MgO and ZnO: 64% off on average (our mark is 40%), and 12 are too large in size; 16 of 18 have the right sign. This missed our marks. A search with twice the effort, from another seed, found a lower form, by over 0.02 J/m², in 0 of 40 bare films that keep their phase. The largest gain was 0.00 J/m², or 0% of their mean surface energy. The records give the forms so found, but a film with no such start may have missed as much."], "members": [{"member": "HfO2", "note": "A film that we count as having left this phase is 0.36 J/m² lower in r²SCAN+rVV10. Its faces have over 11 μC/cm² of uncancelled charge. Any faces with which it leaves its phase are passed over, so its faces needn't be those that it has at other thicknesses.", "r²SCAN+rVV10": 492.6, "r²SCAN": 456.5, "PBEsol": 430.3, "LDA": 463.3, "one-shot HSE06": 433.8}, {"member": "ZrO2", "note": "A film that we count as having left this phase is 0.49 J/m² lower in r²SCAN+rVV10. Its faces have over 11 μC/cm² of uncancelled charge. Any faces with which it leaves its phase are passed over, so its faces needn't be those that it has at other thicknesses.", "r²SCAN+rVV10": 458.4, "r²SCAN": 424.2, "PBEsol": 405.0, "LDA": 441.9, "one-shot HSE06": 412.1}, {"member": "Hf0.5Zr0.5O2", "note": "A film that we count as having left this phase is 0.46 J/m² lower in r²SCAN+rVV10. Its faces have over 11 μC/cm² of uncancelled charge. Any faces with which it leaves its phase are passed over, so its faces needn't be those that it has at other thicknesses.", "r²SCAN+rVV10": 481.7, "r²SCAN": 445.8, "PBEsol": 424.5, "LDA": 461.0, "one-shot HSE06": 427.2}], "agreement": {"margin": 3.0, "all methods": {"on_each_member's_sign": {"agree": 3, "disagree": 0}, "on_each_pair's_order": {"agree": 2, "disagree": 0, "too_close_to_tell": 1}}, "r²SCAN against r²SCAN+rVV10": {"on_each_member's_sign": {"agree": 3, "disagree": 0}, "on_each_pair's_order": {"agree": 3, "disagree": 0}, "mean_difference": -35.4, "mean_absolute_difference_as_percent_of_the_mean_size": 7.4, "mean_absolute_difference_in_changes_between_members_as_percent_of_their_mean_size": 5.6}, "PBEsol against r²SCAN+rVV10": {"on_each_member's_sign": {"agree": 3, "disagree": 0}, "on_each_pair's_order": {"agree": 3, "disagree": 0}, "mean_difference": -57.6, "mean_absolute_difference_as_percent_of_the_mean_size": 12.1, "mean_absolute_difference_in_changes_between_members_as_percent_of_their_mean_size": 26.0}, "LDA against r²SCAN+rVV10": {"on_each_member's_sign": {"agree": 3, "disagree": 0}, "on_each_pair's_order": {"agree": 2, "disagree": 0, "too_close_to_tell": 1}, "mean_difference": -22.2, "mean_absolute_difference_as_percent_of_the_mean_size": 4.6, "mean_absolute_difference_in_changes_between_members_as_percent_of_their_mean_size": 37.4}, "one-shot HSE06 against r²SCAN+rVV10": {"on_each_member's_sign": {"agree": 3, "disagree": 0}, "on_each_pair's_order": {"agree": 3, "disagree": 0}, "mean_difference": -53.2, "mean_absolute_difference_as_percent_of_the_mean_size": 11.1, "mean_absolute_difference_in_changes_between_members_as_percent_of_their_mean_size": 36.5}}}, {"quantity": "the film's gap, in eV", "methods_and_checks": ["Single points, in VASP unless another code is named, on r²SCAN+rVV10 structures that the learned potential PET-MAD searched, at 0 K with static nuclei. One-shot HSE06 is HSE06's energy and levels on r²SCAN+rVV10's orbitals, without self-consistency. The crystals' ionisation energies in HSE06, one-shot or self-consistent, against 9 from photoemission on oxides and GaN: 7% off on average (our mark is 10%), and 3 are too large in size; the changes between them are 71% off (mark 50%), and 24 of 27 go the right way. This missed our marks. A search with twice the effort, from another seed, found a lower form, by over 0.02 J/m², in 0 of 40 bare films that keep their phase. The largest gain was 0.00 J/m², or 0% of their mean surface energy. The records give the forms so found, but a film with no such start may have missed as much. One-shot gaps are wider than self-consistent ones by 10% in TiO2, 32% in CeO2, and within 5% of them in our other compounds that had both."], "members": [{"member": "HfO2", "note": "A film that we count as having left this phase is 0.36 J/m² lower in r²SCAN+rVV10. Its faces have over 11 μC/cm² of uncancelled charge. Any faces with which it leaves its phase are passed over, so its faces needn't be those that it has at other thicknesses.", "r²SCAN+rVV10": 1.06, "one-shot HSE06": 2.08}, {"member": "ZrO2", "note": "A film that we count as having left this phase is 0.49 J/m² lower in r²SCAN+rVV10. Its faces have over 11 μC/cm² of uncancelled charge. Any faces with which it leaves its phase are passed over, so its faces needn't be those that it has at other thicknesses.", "r²SCAN+rVV10": 1.97, "one-shot HSE06": 3.15}, {"member": "Hf0.5Zr0.5O2", "note": "A film that we count as having left this phase is 0.46 J/m² lower in r²SCAN+rVV10. Its faces have over 11 μC/cm² of uncancelled charge. Any faces with which it leaves its phase are passed over, so its faces needn't be those that it has at other thicknesses.", "r²SCAN+rVV10": 1.59, "one-shot HSE06": 2.77}], "agreement": {"margin": 0.05, "one-shot HSE06 against r²SCAN+rVV10": {"on_each_member's_sign": {"agree": 3, "disagree": 0}, "on_each_pair's_order": {"agree": 3, "disagree": 0}, "mean_difference": 1.13, "mean_absolute_difference_as_percent_of_the_mean_size": 73.2, "mean_absolute_difference_in_changes_between_members_as_percent_of_their_mean_size": 17.6}}}, {"quantity": "the vacuum's level beside the polarisation's negative face, over that beside its positive one, in eV", "methods_and_checks": ["Single points, in VASP unless another code is named, on r²SCAN+rVV10 structures that the learned potential PET-MAD searched, at 0 K with static nuclei. One-shot HSE06 is HSE06's energy and levels on r²SCAN+rVV10's orbitals, without self-consistency. It hasn't been checked against measurements. A search with twice the effort, from another seed, found a lower form, by over 0.02 J/m², in 0 of 40 bare films that keep their phase. The largest gain was 0.00 J/m², or 0% of their mean surface energy. The records give the forms so found, but a film with no such start may have missed as much."], "members": [{"member": "HfO2", "note": "A film that we count as having left this phase is 0.36 J/m² lower in r²SCAN+rVV10. Its faces have over 11 μC/cm² of uncancelled charge. Any faces with which it leaves its phase are passed over, so its faces needn't be those that it has at other thicknesses.", "r²SCAN+rVV10": 3.52, "r²SCAN": 3.52, "PBEsol": 3.19, "LDA": 3.16}, {"member": "ZrO2", "note": "A film that we count as having left this phase is 0.49 J/m² lower in r²SCAN+rVV10. Its faces have over 11 μC/cm² of uncancelled charge. Any faces with which it leaves its phase are passed over, so its faces needn't be those that it has at other thicknesses.", "r²SCAN+rVV10": 2.31, "r²SCAN": 2.3, "PBEsol": 2.06, "LDA": 2.08}, {"member": "Hf0.5Zr0.5O2", "note": "A film that we count as having left this phase is 0.46 J/m² lower in r²SCAN+rVV10. Its faces have over 11 μC/cm² of uncancelled charge. Any faces with which it leaves its phase are passed over, so its faces needn't be those that it has at other thicknesses.", "r²SCAN+rVV10": 2.99, "r²SCAN": 2.99, "PBEsol": 2.69, "LDA": 2.7}], "agreement": {"margin": 0.05, "all methods": {"on_each_member's_sign": {"agree": 3, "disagree": 0}, "on_each_pair's_order": {"agree": 3, "disagree": 0}}, "r²SCAN against r²SCAN+rVV10": {"on_each_member's_sign": {"agree": 3, "disagree": 0}, "on_each_pair's_order": {"agree": 3, "disagree": 0}, "mean_difference": -0.00333, "mean_absolute_difference_as_percent_of_the_mean_size": 0.1, "mean_absolute_difference_in_changes_between_members_as_percent_of_their_mean_size": 0.8}, "PBEsol against r²SCAN+rVV10": {"on_each_member's_sign": {"agree": 3, "disagree": 0}, "on_each_pair's_order": {"agree": 3, "disagree": 0}, "mean_difference": -0.293, "mean_absolute_difference_as_percent_of_the_mean_size": 10.0, "mean_absolute_difference_in_changes_between_members_as_percent_of_their_mean_size": 6.6}, "LDA against r²SCAN+rVV10": {"on_each_member's_sign": {"agree": 3, "disagree": 0}, "on_each_pair's_order": {"agree": 3, "disagree": 0}, "mean_difference": -0.293, "mean_absolute_difference_as_percent_of_the_mean_size": 10.0, "mean_absolute_difference_in_changes_between_members_as_percent_of_their_mean_size": 10.7}}}, {"quantity": "the polar shift in the film's middle, as a percentage of the crystal's", "methods_and_checks": ["Single points, in VASP unless another code is named, on r²SCAN+rVV10 structures that the learned potential PET-MAD searched, at 0 K with static nuclei. One-shot HSE06 is HSE06's energy and levels on r²SCAN+rVV10's orbitals, without self-consistency. It hasn't been checked against measurements. A search with twice the effort, from another seed, found a lower form, by over 0.02 J/m², in 0 of 40 bare films that keep their phase. The largest gain was 0.00 J/m², or 0% of their mean surface energy. The records give the forms so found, but a film with no such start may have missed as much."], "members": [{"member": "HfO2", "note": "A film that we count as having left this phase is 0.36 J/m² lower in r²SCAN+rVV10. Its faces have over 11 μC/cm² of uncancelled charge. Any faces with which it leaves its phase are passed over, so its faces needn't be those that it has at other thicknesses.", "r²SCAN+rVV10": 63.0}, {"member": "ZrO2", "note": "A film that we count as having left this phase is 0.49 J/m² lower in r²SCAN+rVV10. Its faces have over 11 μC/cm² of uncancelled charge. Any faces with which it leaves its phase are passed over, so its faces needn't be those that it has at other thicknesses.", "r²SCAN+rVV10": 63.0}, {"member": "Hf0.5Zr0.5O2", "note": "A film that we count as having left this phase is 0.46 J/m² lower in r²SCAN+rVV10. Its faces have over 11 μC/cm² of uncancelled charge. Any faces with which it leaves its phase are passed over, so its faces needn't be those that it has at other thicknesses.", "r²SCAN+rVV10": 63.0}]}]}